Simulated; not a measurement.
{"formula": "Mg2HgTe3", "space_group": "Cc", "property": "refractive index and optical absorption", "method": {"name": "r²SCAN+rVV10 by independent particles, moved to HSE06's gap, without excitons, local fields, phonons or spin–orbit coupling", "program": "dft", "known_error": "In our tests on 54 crystals with direct gaps over 1.2 eV, it missed the refractive index measured below the gap by 3% on average, while Abbe numbers were about a quarter too high, and absorption near the edge was often only half the measured."}, "notes": ["The onsets share the error of HSE06's gap. In our tests on 150 semiconductors to which it gave 1 to 4 eV, HSE06 missed the measured gap by 0.3 eV on average, and was up to about 1 eV too narrow in ionic ones.", "The remaining notes are on the crystal's structure and ground state.", "The gap in r²SCAN+rVV10 is typically 20 to 30% too narrow, by our tests.", "With spin–orbit coupling a gap in r²SCAN+rVV10 is usually too narrow, so it needn't be nearer the real one than the gap without."], "caution": "Some of these results are doubtful; see the notes after them.", "structure": {"cell": {"a": 7.917, "b": 13.709, "c": 7.936, "beta": 109.59}, "sites": [["Mg", "4a", 0, 0.0827, 0], ["Mg", "4a", 0.0044, 0.2496, 0.5006], ["Hg", "4a", 0.0025, 0.4159, 0.9991], ["Te", "4a", 0.3739, 0.0854, 0.1207], ["Te", "4a", 0.3771, 0.253, 0.6286], ["Te", "4a", 0.3832, 0.4161, 0.128]], "relaxed_in": "r²SCAN+rVV10", "starting_structure": "a calculated one from the Alexandria database"}, "values": {"refractive_index_at_long_wavelengths": 2.57, "electronic_permittivity": 6.59, "refractive_index_at_589_nm": 3.02, "refractive_index_at_589_nm_by_polarisation": {"along b": 2.99, "at 9° from a": 2.99, "nearly perpendicular to the ab plane": 3.09}, "birefringence_at_long_wavelengths": 0.024, "birefringence_at_589_nm": 0.102, "abbe_number": null, "onset_of_direct_absorption_at_1_per_μm_eV": 2.11, "onset_above_band_gap_eV": 0.03, "onset_of_direct_absorption_at_10_per_μm_eV": 2.66, "direct_absorption_at_589_nm_per_μm": 0.91, "efficiency_of_an_ideal_solar_cell_0.5_μm_thick_by_direct_absorption_percent": 19.9}, "ground_state": {"method": "r²SCAN+rVV10", "program": "dft", "energy_above_hull_meV_per_atom": 12, "magnetic_order": "none"}, "notes_on_the_results": {"notes": ["Every transition is moved up by 0.36 eV, which makes the least direct gap 2.07 eV, as in HSE06. That is also its band gap.", "The transition across r²SCAN+rVV10's least direct gap, at Γ, is allowed: its Kane energy 2|p|²/m is 9.83 eV, as a mean over polarisations. That is summed over the 3 transitions within about 0.03 eV of the lowest.", "The polarisations' onsets lie close together: their spread, from where one reaches 1 per μm to where all do, is 0.03 eV.", "Up to 9 eV, the mean ε₂, smoothed, has peaks of 7.7 at 3.4 eV and 13 at 5.5 eV.", "Light of 589 nm lies above the direct gap, so the index there is the real part of a complex one, which we haven't tested and which can change fast with the wavelength. The mean index rises by 0.3911 from 656 to 486 nm, for an Abbe number of 5.2, which doesn't count, since the crystal absorbs at or near those wavelengths.", "Sunlight (AM1.5G) offers 13.0 mA/cm² above the band gap of 2.07 eV, of which a film 500 nm thick on a mirror, with no reflection at its front, absorbs 12.2. With only the radiative loss of a perfect absorber with that gap, a film's efficiency would be 19.9%.", "Spin–orbit coupling, which is left out, narrows the least direct gap by 0.28 eV, and may move the onsets by as much. The absorption at 589 nm could then be much stronger."]}, "run_times": {"this_property": ["HSE06 single point with band energies (12 atoms, 3×3×3 k-mesh, bands at 4 k-points): 48 s on 16 vCPUs (AMD EPYC).", "r²SCAN+rVV10 single point with independent-particle optics, 2 runs (12 atoms, 36 k-points): 57 s (1 k-point for the optics, 25 empty bands) and 11 min (70 empty bands) on 4 vCPUs (AMD EPYC).", "Together these used 60 vCPU-minutes."]}}